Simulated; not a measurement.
{"formula": "CaAg2GaF8", "space_group": "P2/m", "property": "lattice thermal conductivity", "of": {"temperature_K": 300}, "method": {"name": "the phonons' Boltzmann equation by relaxation times, with three-phonon and isotope scattering but none by spins, and wave-like tunnelling between branches, on forces from r²SCAN", "program": "The DFT code and phono3py 4.13, with our own scripts for the force constants", "known_error": "In our tests near 300 K, some in PBEsol, crystals that were too anharmonic for this method or had imaginary modes came out at 0.3 to 4 times the measured value."}, "notes": ["The crystal is taken as perfectly ordered, and any mixing of its elements on one kind of site, as in a solid solution, would usually lower the conductivity, and greatly if their masses differ widely.", "The forces are those of the ferromagnetic state that was calculated, at 0 K. Heat that the spins carry is left out, and so is their scattering of phonons. That scattering would lower the lattice's part, above all where the spins are disordered. In our test at 300 K, MnF₂, MnO and MnTe, and NiO and Fe₂O₃ with a U, came out at 0.7 to 1.4 times their measured conductivities, but Cr₂O₃ at 3.4 times.", "An element's sites are numbered in the order in which the structure lists them.", "Wavevectors q are in the reciprocal axes of the conventional cell.", "The remaining notes are on the crystal's structure and ground state.", "r²SCAN can choose the wrong magnetic order, or give one to a crystal that really has none."], "caution": "Some of these results are doubtful; see the notes after them.", "structure": {"cell": {"a": 4.952, "b": 6.7, "c": 5.233, "beta": 94.07}, "sites": [["Ag", "2i", 0, 0.2645, 0], ["Ca", "1g", 0.5, 0, 0.5], ["Ga", "1h", 0.5, 0.5, 0.5], ["F", "2m", 0.1347, 0, 0.2265], ["F", "2n", 0.1801, 0.5, 0.2725], ["F", "4o", 0.3631, 0.2888, 0.6954]], "relaxed_in": "r²SCAN", "starting_structure": "a calculated one from the Alexandria database"}, "values": {"conductivity_W_per_m_K": null}, "ground_state": {"method": "r²SCAN", "program": "dft", "energy_above_hull_meV_per_atom": 55, "magnetic_order": "ferromagnetic", "kind_of_order_is_decided_in_this_method": false}, "notes_on_the_results": {"notes": ["The conductivity isn't settled, since the fitted force constants give imaginary phonons, among them one of 28i cm⁻¹ at q = (1/2, 1/2, 0) (in the Brillouin zone of P2/m), with 59% of its kinetic energy on F (44% on F1 and 14% on F3) and 40% on Ca, so the crystal may be unstable at 0 K in this method, though the error from the fit or the k-points can be as large in a soft mode.", "With the imaginary modes simply left out, phono3py gives 1.2 W/(m K) at 300 K, as a mean over directions, with principal values from 0.80 to 1.5. That is by relaxation times and tunnelling, and without four-phonon scattering. It may be far off, and counts as no value. In our test in DFT, five real crystals with modes of up to 110i cm⁻¹ came out at 0.3 to 1.9 times their measured conductivities.", "In its harmonic spectrum, by frozen waves, a mode at Γ or on the zone's boundary is too soft, beside the calculation's noise, to be sure of its frequency or that it's real.", "The remaining notes are on the crystal's structure and ground state.", "The magnetic order is undecided, since the lowest states are too close to rank with confidence.", "Without a U, the gap in r²SCAN of a compound with moments on an open d shell can be several times too narrow."]}, "run_times": {"this_property": ["Drawing of randomly displaced supercells: 2 s on 4 vCPUs (AMD EPYC).", "r²SCAN single point, 122 runs (spin-polarised): from 26 s (48 atoms, 24 k-points) to 1.9 min (60 atoms, 48 k-points) on 16 vCPUs (AMD EPYC), summing to 1.8 h.", "PBEsol+U single point, 4 runs (12 atoms, spin-polarised): from 7 s (36 k-points, light settings) to 12 s (60 k-points) on 4 vCPUs (AMD EPYC), summing to 39 s.", "PBEsol+U single point (12 atoms, 256 k-points, spin-polarised): 11 s on 16 vCPUs (AMD EPYC).", "PBEsol+U search for the lowest filling of the orbitals, 2 runs (12 atoms, spin-polarised, light settings): 7 s (20 k-points) and 7 s (16 k-points) on 4 vCPUs (AMD EPYC).", "PBEsol+U relaxation, 3 runs (12 atoms, spin-polarised): from 8 s (96 k-points, 2 steps) to 22 s (108 k-points, 11 steps) on 16 vCPUs (AMD EPYC), summing to 46 s.", "PBEsol+U single point with band energies, 2 runs (12 atoms, 224 k-points, spin-polarised): 15 s (bands at 72 k-points) and 21 s (bands at 224 k-points) on 16 vCPUs (AMD EPYC).", "PBEsol+U DFPT permittivity and Born charges with their ground state (12 atoms, 224 k-points, further k-points of its own for the field's response, spin-polarised): 92 s on 16 vCPUs (AMD EPYC).", "phono3py, harmonic phonons, after a fit of force constants to given forces (12 atoms, 693 q-points): 54 s on 16 vCPUs (AMD EPYC).", "phono3py, phonon Boltzmann transport by relaxation times with three-phonon scattering, after a fit of force constants to given forces (12 atoms, 693 q-points): 3.7 min on 16 vCPUs (AMD EPYC).", "Together these used 31 vCPU-hours."]}}